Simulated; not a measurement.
{"formula": "MgHgTe2", "space_group": "Pmn2_1", "property": "band gap under pressure", "method": {"name": "r²SCAN+rVV10, from cells of slightly less and more volume with the shape and atoms relaxed, at 0 K", "program": "dft", "known_error": "In our tests of r²SCAN on nine mostly stiff crystals without moments, the gap's dE/d ln V was on average 1.0 eV from the measured one and its dE/dP 7 meV per GPa, though a soft crystal's error per GPa can be many times that."}, "notes": ["The slopes leave out spin–orbit coupling, which can change them.", "The remaining notes are on the crystal's structure and ground state.", "Without spin–orbit coupling, a narrow gap in r²SCAN+rVV10 of a compound of Sb, Te, Hg or Tl can be too wide as well as too narrow.", "With spin–orbit coupling a gap in r²SCAN+rVV10 is usually too narrow, so it needn't be nearer the real one than the gap without."], "values": {"gap_slope_with_pressure_meV_per_GPa": 76.5, "gap_slope_with_log_volume_eV": -3.1, "least_direct_gap_slope_with_log_volume_eV": -3.22, "hydrostatic_bulk_modulus_GPa": 40.6}, "structure": {"cell": {"a": 4.598, "b": 9.135, "c": 6.483}, "sites": [["Mg", "2a", 0, 0.1231, 0], ["Hg", "2a", 0, 0.6255, 0.0043], ["Te", "2a", 0, 0.3714, 0.2505], ["Te", "2a", 0, 0.8793, 0.2586]], "relaxed_in": "r²SCAN+rVV10", "starting_structure": "a calculated one from the Alexandria database"}, "ground_state": {"method": "r²SCAN+rVV10", "program": "dft", "energy_above_hull_meV_per_atom": 12, "band_gap_eV": 0.98, "band_gap_with_spin_orbit_eV": 0.8, "magnetic_order": "none"}, "notes_on_the_results": {"notes": ["With 2% less and more volume (steps of 0.02 in ln V), and the shape and atoms relaxed, the pressure changes by +0.85 and −0.77 GPa, which is a bulk modulus of 40.6 GPa. Each 1% of volume changes a by 0.31%, b by 0.35% and c by 0.33%.", "The r²SCAN+rVV10 gap changes by +63 meV when squeezed and by −61 meV when stretched, so dE/d ln V is −3.10 eV and dE/dP is 76.5 meV per GPa.", "The least direct gap changes by +65 meV when squeezed and by −64 meV when stretched, so its dE/d ln V is −3.22 eV and its dE/dP is 79.4 meV per GPa."]}, "run_times": {"this_property": ["r²SCAN+rVV10 relaxation in a fixed cell, 8 runs (8 atoms, 140 k-points): from 15 s (3 steps) to 24 s (5 steps) on 16 vCPUs (AMD EPYC), summing to 2.5 min.", "r²SCAN+rVV10 single point with band energies, 3 runs (8 atoms, bands at 36 k-points): from 18 s (36 k-points) to 23 s (90 k-points) on 4 vCPUs (AMD EPYC), summing to 63 s.", "Together these used 44 vCPU-minutes."]}}